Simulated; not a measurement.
{"formula": "Ag2FeGaO4", "space_group": "P-3m1", "property": "Bader charges", "method": {"name": "r²SCAN+U (U = 2.5 eV on Fe), with Bader's analysis of the density", "program": "our DFT code", "known_error": "In our tests on over 100 crystals, our DFT code's and VASP's mean charges of an element differed by 0.01 e in the median, and by about 0.3 e at most, in perchlorates, where our DFT code's match a calculation with all the electrons."}, "notes": ["A Bader charge is not an oxidation state: in a salt it's usually smaller, and in an alloy it also counts how the atoms share the space.", "Our own script averages the atoms' charges, and gives any maximum of the density on a bond between two like atoms of a non-metal or metalloid to those atoms.", "The remaining notes are on the crystal's structure and ground state.", "In our tests on oxides, the gap in r²SCAN with a U missed measured ones by 0.5 eV on average, and was about as often too wide as too narrow.", "r²SCAN+U can choose the wrong magnetic order, or give one to a crystal that really has none."], "structure": {"cell": {"a": 3.012, "c": 12.442}, "sites": [["Ag", "2d", "1/3", "2/3", 0.2512], ["Fe", "1a", 0, 0, 0], ["Ga", "1b", 0, 0, 0.5], ["O", "2d", "1/3", "2/3", 0.0834], ["O", "2d", "1/3", "2/3", 0.4201]], "relaxed_in": "r²SCAN+U (U = 2.5 eV on Fe)", "starting_structure": "a calculated one from the Open Quantum Materials Database"}, "values": {"mean_charges_e": {"Ag": 0.53, "Fe": 1.92, "Ga": 1.99, "O": -1.24}, "mean_basin_volumes_Å3": {"Ag": 18.0, "Fe": 7.5, "Ga": 7.2, "O": 11.7}}, "ground_state": {"method": "r²SCAN+U", "program": "our DFT code", "energy_above_hull_meV_per_atom": 2, "magnetic_order": "antiferromagnetic"}, "run_times": {"this_property": ["Our DFT code, r²SCAN+U single point with Bader charges (32 atoms, 144 k-points, spin-polarised): 65 s on 16 vCPUs (AMD EPYC)."]}}